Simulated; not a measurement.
{"material": "amorphous SiO₂/largely crystalline HfO₂ with an oxide layer of Ce, at 3.6×10¹⁴ cations/cm²", "family": "thinner and thicker dipole layers between amorphous silica and largely crystalline hafnia", "design": {"dopant": "Ce", "codopant": null, "share": 50, "cations": 4}, "added_cations_1e14_per_cm2": {"Ce": 3.63}, "method": "Learned potentials made this structure. NEP89 quenched the two films, and PET-MAD relaxed them, and then, with every mass set to 25 u, melted the middle of the stack at 5000 K, held it at 3200 K for 4.5 ps, cooled it to 1400 K in 9 ps and then to 100 K, and relaxed it. r²SCAN at 500 eV (PAW, Γ point, dipole correction) then relaxed it for up to 12 steps, towards 0.12 eV/Å. Atoms tagged 0 stayed where the potentials put them, and those tagged 2 moved as one body. The undoped stacks' and crystalline oxides' values were calculated beforehand in the DFT code, with the same PAW files. A threshold shift is the vacuum step of a blank, which is the same stack with a layer of HfO₂, less this stack's. The blank's layer has as many cations as this one. What HSE06 adds to the blank is taken from a blank with eight. No cell was tested for whether bonds still join the silica to the hafnia.", "check_against_measurements": "At this dose the method failed its check. With La, Al and Y, mean shifts from the blank were 0.165 V off, where predicting no shift gives 0.166, though the three came out in the measured order. From the stack with no layer, which wasn't the check's zero, they were 0.05 V off. The measured values were interpolated or scaled from other doses, and the other elements and quantities are unchecked at this one. No measured shift was compared for Ce.", "limits": "There is no silicon channel, gate metal or fixed charge, and the layer was put at the interface by hand. The potentials have no explicit long-range electrostatics. PET-MAD's energies favour large dipoles more than r²SCAN's do, so it probably exaggerates differences between layers. The slab's free faces can set its gap. The melt's height is fixed by an assumed volume for each oxide, which the added thickness mostly repeats.", "note": "This is one small glass. Its step scatters from glass to glass by 0.6 to 1.2 V, depending on the layer, so only the mean of many is a prediction. A state's shares are as the DFT code divides it among the atoms, and another division would give other shares.", "zero_of_the_shifts": "The blank only adds HfO₂ to HfO₂, which should shift nothing, yet its vacuum step lies 0.21 ± 0.05 V from that of the stack with no layer, for an unknown cause. So the zero of these shifts is unsure by about that much, and those from the blank were mostly more negative than the measured ones.", "threshold_shift_of_all_cells_V": {"mean": -0.343, "standard_error": 0.061, "cells": 125, "mean_from_the_stack_with_no_layer": -0.133}, "r2SCAN": {"vacuum_step_hafnia_less_silica_eV": -0.757, "slab_gap_eV": 1.492, "highest_filled_state_shares": {"O": 0.96, "Si": 0.0, "Hf": 0.04, "Ce": 0.0}, "lowest_empty_state_shares": {"O": 0.03, "Si": 0.0, "Hf": 0.0, "Ce": 0.96}, "threshold_shift_V": -1.108, "largest_force_left_eV_per_angstrom": 0.068, "dopants": {"Ce": {"effective_coordination_number": 4.89, "oxygen_bond_angstrom": 2.224, "share_of_its_oxygens_on_Si": 0.16, "share_of_its_oxygens_on_Hf": 0.89}}, "Si_O_Si_bridges": 45, "oxygens_on_one_Si": 6, "O_O_bonds": 0}, "structure_from_the_learned_potentials": {"cell_angstrom": [10.5, 10.5, 28.0], "elements": "O Si O O Si Si O O O O O Si O Si O Si O O Si O O O O Si Si O Si O Si O Si O O O Si Si O O Si O O O Si O Si O Si Si Si O O O Si Si O O O Si O O O O O O O Si O O O O O O O O O Hf Hf O O O O O O O O Hf O O O O O O O Hf O O O O O O Hf Hf O O O O Hf O Hf Hf O O O Hf Hf O O O O Hf O O O Hf O Hf O O O Hf Hf Hf O Hf O Hf O Hf Hf Hf Hf O O Hf O O Ce O O O Ce O O O Ce Ce", "tags": "100000110010011000101101101111001010101110010001001100001110001000001010212211122222122112221212211112211111122111121221112122222222221111221111111111111111", "positions_angstrom": [[8.438, 9.172, 9.598], [5.124, 1.172, 6.21], [5.323, 3.706, 8.548], [8.865, 1.651, 5.912], [7.66, 2.62, 6.431], [10.136, 1.412, 6.883], [7.876, 0.95, 12.156], [3.72, 0.556, 10.295], [8.237, 4.099, 6.179], [4.528, 6.225, 8.554], [9.436, 7.598, 14.057], [8.641, 9.618, 8.039], [7.549, 8.554, 5.188], [3.603, 1.097, 11.823], [3.035, 2.62, 11.864], [0.167, 6.698, 8.574], [8.772, 8.165, 7.337], [3.753, 8.69, 9.015], [2.886, 9.995, 9.4], [9.89, 0.076, 7.761], [9.331, 4.185, 10.068], [6.63, 3.237, 12.588], [0.75, 8.021, 7.777], [8.336, 7.042, 13.012], [1.35, 9.587, 11.942], [2.434, 0.303, 8.073], [7.552, 8.006, 10.344], [7.848, 6.409, 10.089], [2.313, 3.853, 11.066], [3.358, 4.475, 9.997], [5.025, 7.752, 8.598], [9.002, 6.321, 5.369], [6.264, 1.876, 10.272], [10.246, 2.674, 7.911], [9.483, 1.201, 11.936], [6.013, 2.256, 8.744], [10.378, 10.321, 12.298], [3.163, 4.462, 7.15], [10.221, 2.897, 9.564], [1.7, 4.975, 12.096], [7.832, 8.172, 11.937], [3.552, 1.296, 5.829], [1.809, 5.321, 6.848], [5.116, 1.054, 12.448], [9.44, 5.14, 6.397], [1.423, 5.681, 8.401], [2.34, 0.419, 6.464], [9.204, 5.692, 10.593], [8.935, 7.883, 5.729], [7.305, 10.165, 7.315], [1.614, 9.539, 10.331], [9.34, 5.911, 12.216], [4.047, 4.688, 8.542], [1.264, 8.144, 6.228], [5.156, 1.198, 7.847], [0.493, 4.634, 6.128], [6.055, 8.132, 9.786], [6.486, 1.796, 11.887], [9.662, 1.594, 10.356], [9.471, 5.82, 7.875], [0.996, 1.225, 6.058], [10.416, 8.448, 5.325], [7.109, 6.212, 13.59], [2.024, 6.709, 5.982], [6.22, 2.295, 5.719], [6.49, 9.203, 6.267], [7.465, 2.416, 8.036], [5.609, 8.139, 7.122], [10.356, 6.774, 10.128], [2.268, 9.375, 5.941], [1.202, 3.169, 10.099], [5.518, 10.246, 5.532], [4.347, 5.021, 22.762], [2.126, 6.346, 15.019], [6.831, 10.27, 20.995], [8.306, 3.271, 22.381], [10.102, 6.694, 18.637], [4.681, 7.636, 17.001], [8.061, 3.474, 15.278], [1.581, 3.267, 20.996], [4.349, 8.519, 22.759], [6.828, 3.272, 20.999], [9.554, 3.279, 20.794], [4.349, 1.52, 22.759], [1.015, 1.111, 15.814], [5.716, 5.021, 21.289], [4.306, 10.272, 20.802], [8.202, 2.042, 18.142], [3.061, 4.101, 17.261], [1.581, 6.767, 20.998], [1.907, 1.515, 22.809], [9.601, 1.523, 22.748], [5.486, 1.656, 19.11], [0.468, 5.018, 21.281], [10.339, 4.885, 14.632], [7.161, 8.522, 22.81], [1.906, 5.015, 22.811], [0.365, 1.627, 19.086], [0.399, 4.916, 19.21], [8.192, 7.735, 18.408], [3.559, 2.503, 15.91], [0.471, 8.516, 21.278], [4.303, 6.773, 20.803], [8.518, 5.041, 18.243], [5.72, 8.494, 19.203], [4.895, 0.784, 16.144], [4.486, 3.393, 18.61], [1.44, 8.944, 15.517], [0.852, 6.25, 13.389], [0.471, 1.517, 21.278], [7.162, 1.52, 22.809], [2.536, 0.076, 12.562], [1.808, 3.335, 15.134], [8.736, 9.637, 18.755], [1.389, 4.981, 16.38], [1.907, 8.519, 22.809], [1.821, 6.571, 17.757], [6.83, 6.77, 20.999], [1.584, 10.268, 20.993], [10.309, 2.675, 14.873], [9.93, 10.072, 17.286], [7.08, 10.18, 17.642], [9.6, 5.023, 22.755], [9.592, 3.301, 18.731], [9.601, 8.519, 22.75], [8.307, 6.769, 22.382], [4.301, 3.276, 20.804], [9.554, 6.772, 20.794], [7.159, 5.02, 22.812], [3.052, 3.266, 22.388], [8.307, 10.269, 22.379], [5.718, 1.52, 21.288], [9.557, 10.271, 20.794], [3.054, 10.267, 22.385], [0.081, 8.553, 19.209], [8.674, 5.191, 16.232], [2.625, 9.458, 17.855], [2.727, 7.804, 16.616], [3.053, 6.766, 22.388], [5.719, 8.521, 21.287], [6.206, 6.806, 18.08], [4.372, 3.466, 14.364], [10.15, 6.46, 16.64], [1.326, 0.522, 17.688], [10.104, 2.327, 12.918], [8.974, 0.955, 15.071], [6.126, 4.416, 14.331], [6.858, 5.982, 16.325], [5.419, 3.215, 16.808], [1.287, 8.129, 12.637], [10.174, 9.696, 15.007], [10.294, 3.632, 16.837], [5.528, 5.1, 19.034], [3.073, 1.635, 17.888], [4.743, 10.209, 18.239], [7.05, 1.528, 16.494]]}, "structure_after_r2SCAN": {"cell_angstrom": [10.5, 10.5, 28.0], "elements": "O Si O O Si Si O O O O O Si O Si O Si O O Si O O O O Si Si O Si O Si O Si O O O Si Si O O Si O O O Si O Si O Si Si Si O O O Si Si O O O Si O O O O O O O Si O O O O O O O O O Hf Hf O O O O O O O O Hf O O O O O O O Hf O O O O O O Hf Hf O O O O Hf O Hf Hf O O O Hf Hf O O O O Hf O O O Hf O Hf O O O Hf Hf Hf O Hf O Hf O Hf Hf Hf Hf O O Hf O O Ce O O O Ce O O O Ce Ce", "tags": "100000110010011000101101101111001010101110010001001100001110001000001010212211122222122112221212211112211111122111121221112122222222221111221111111111111111", "positions_angstrom": [[8.435, 9.172, 9.597], [5.124, 1.172, 6.21], [5.323, 3.706, 8.548], [8.865, 1.651, 5.912], [7.66, 2.62, 6.431], [10.136, 1.412, 6.883], [7.816, 0.876, 12.106], [3.692, 0.531, 10.282], [8.237, 4.099, 6.179], [4.528, 6.225, 8.554], [9.355, 7.514, 14.001], [8.641, 9.618, 8.039], [7.549, 8.554, 5.188], [3.556, 1.051, 11.806], [3.0, 2.575, 11.829], [0.167, 6.698, 8.574], [8.772, 8.165, 7.337], [3.753, 8.69, 9.015], [2.867, 9.975, 9.387], [9.89, 0.076, 7.761], [9.291, 4.161, 10.021], [6.561, 3.17, 12.562], [0.75, 8.021, 7.777], [8.263, 6.958, 12.952], [1.292, 9.547, 11.888], [2.434, 0.303, 8.073], [7.538, 8.002, 10.314], [7.819, 6.411, 10.01], [2.282, 3.81, 11.036], [3.335, 4.44, 9.978], [5.025, 7.752, 8.598], [9.002, 6.321, 5.369], [6.228, 1.842, 10.259], [10.246, 2.674, 7.911], [9.412, 1.148, 11.85], [6.013, 2.256, 8.744], [10.313, 10.278, 12.206], [3.163, 4.462, 7.15], [10.182, 2.869, 9.55], [1.671, 4.941, 12.047], [7.779, 8.128, 11.914], [3.552, 1.296, 5.829], [1.809, 5.321, 6.848], [5.072, 0.972, 12.422], [9.44, 5.14, 6.397], [1.423, 5.681, 8.401], [2.34, 0.419, 6.464], [9.156, 5.67, 10.522], [8.935, 7.883, 5.729], [7.305, 10.165, 7.315], [1.58, 9.506, 10.286], [9.257, 5.85, 12.144], [4.047, 4.688, 8.542], [1.264, 8.144, 6.228], [5.156, 1.198, 7.847], [0.493, 4.634, 6.128], [6.038, 8.15, 9.787], [6.429, 1.734, 11.867], [9.578, 1.55, 10.276], [9.471, 5.82, 7.875], [0.996, 1.225, 6.058], [10.416, 8.448, 5.325], [7.036, 6.124, 13.51], [2.024, 6.709, 5.982], [6.22, 2.295, 5.719], [6.49, 9.203, 6.267], [7.465, 2.416, 8.036], [5.609, 8.139, 7.122], [10.326, 6.761, 10.12], [2.268, 9.375, 5.941], [1.16, 3.116, 10.096], [5.518, 10.246, 5.532], [4.202, 4.946, 22.567], [2.03, 6.268, 14.926], [6.687, 10.195, 20.8], [8.162, 3.196, 22.186], [9.974, 6.635, 18.477], [4.576, 7.523, 16.839], [7.88, 3.424, 15.171], [1.437, 3.192, 20.801], [4.205, 8.444, 22.564], [6.684, 3.196, 20.804], [9.409, 3.204, 20.599], [4.205, 1.445, 22.564], [0.951, 1.059, 15.681], [5.572, 4.946, 21.094], [4.162, 10.197, 20.607], [8.076, 1.922, 17.975], [2.936, 4.014, 17.126], [1.437, 6.692, 20.803], [1.762, 1.44, 22.614], [9.457, 1.447, 22.553], [5.368, 1.571, 18.923], [0.324, 4.943, 21.086], [10.217, 4.819, 14.493], [7.016, 8.446, 22.615], [1.762, 4.94, 22.616], [0.233, 1.551, 18.896], [0.269, 4.829, 18.998], [8.077, 7.681, 18.204], [3.396, 2.381, 15.782], [0.327, 8.441, 21.083], [4.158, 6.698, 20.608], [8.372, 4.975, 18.071], [5.623, 8.423, 19.011], [4.748, 0.683, 15.989], [4.363, 3.313, 18.447], [1.347, 8.902, 15.398], [0.768, 6.193, 13.322], [0.327, 1.442, 21.083], [7.018, 1.444, 22.614], [2.47, 0.035, 12.526], [1.698, 3.302, 14.999], [8.605, 9.589, 18.567], [1.268, 4.908, 16.308], [1.762, 8.443, 22.614], [1.727, 6.512, 17.631], [6.686, 6.695, 20.804], [1.44, 10.193, 20.798], [10.231, 2.63, 14.744], [9.804, 10.015, 17.094], [6.958, 10.092, 17.414], [9.455, 4.948, 22.56], [9.431, 3.223, 18.551], [9.457, 8.444, 22.555], [8.163, 6.694, 22.187], [4.157, 3.201, 20.609], [9.41, 6.696, 20.598], [7.015, 4.945, 22.617], [2.908, 3.191, 22.193], [8.163, 10.194, 22.184], [5.574, 1.445, 21.092], [9.413, 10.196, 20.598], [2.909, 10.191, 22.19], [-0.046, 8.509, 19.008], [8.549, 5.144, 16.061], [2.541, 9.375, 17.71], [2.634, 7.721, 16.48], [2.909, 6.691, 22.193], [5.575, 8.446, 21.092], [6.107, 6.717, 17.934], [4.273, 3.264, 14.219], [10.05, 6.378, 16.496], [1.213, 0.413, 17.55], [10.043, 2.294, 12.788], [8.896, 0.932, 14.94], [5.945, 4.365, 14.255], [6.715, 5.901, 16.168], [5.281, 3.115, 16.626], [1.199, 8.095, 12.583], [10.081, 9.647, 14.865], [10.149, 3.564, 16.67], [5.413, 5.009, 18.857], [2.941, 1.549, 17.749], [4.631, 10.131, 18.091], [6.915, 1.449, 16.299]]}, "run_times": ["melt and quench of 2 cells with the learned potential PET-MAD, 64 runs (156 atoms): 2,606 to 5,207 s each on 4 vCPUs (AMD EPYC, Intel Xeon).", "r²SCAN relaxation, 128 runs (156 atoms): 310 to 4,120 s each on 16 vCPUs (AMD EPYC, Intel Xeon).", "HSE06 single point, 4 runs (156 atoms): 414 to 1,351 s each on 16 vCPUs (AMD EPYC)."]}